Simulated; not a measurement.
{"formula": "CuSe2O5", "space_group": "C2/c", "property": "band gap and magnetic moments under pressure", "method": {"name": "r²SCAN+rVV10, from cells of slightly less and more volume with the shape and atoms relaxed, at 0 K", "program": "dft", "known_error": "In our tests of r²SCAN on nine mostly stiff crystals without moments, the gap's dE/d ln V was on average 1.0 eV from the measured one and its dE/dP 7 meV per GPa, though a soft crystal's error per GPa can be many times that, and those tests say nothing of a magnet's slopes."}, "notes": ["Its molecules, chains or layers are only weakly bound to one another, so the modulus, and any slope per GPa, is rough.", "The remaining notes are on the crystal's structure and ground state.", "Without a U, the gap in r²SCAN+rVV10 of a compound with moments on an open d shell can be several times too narrow.", "r²SCAN+rVV10 can choose the wrong magnetic order, or give one to a crystal that really has none."], "caution": "Some of these results are doubtful; see the notes after them.", "values": {"gap_slope_with_pressure_meV_per_GPa": -19.8, "gap_slope_with_log_volume_eV": 0.6, "least_direct_gap_slope_with_log_volume_eV": 0.3, "log_moment_slope_with_log_volume": 0.01, "hydrostatic_bulk_modulus_GPa": 30.1}, "structure": {"cell": {"a": 12.251, "b": 4.916, "c": 7.763, "beta": 112.13}, "sites": [["Cu", "4a", 0, 0, 0], ["Se", "8f", 0.1417, 0.4395, 0.3323], ["O", "4e", 0, 0.6198, 0.25], ["O", "8f", 0.1261, 0.2307, 0.1549], ["O", "8f", 0.1268, 0.2298, 0.4937]], "relaxed_in": "r²SCAN+rVV10", "starting_structure": "a measured one from the Crystallography Open Database"}, "ground_state": {"method": "r²SCAN+rVV10", "program": "dft", "energy_above_hull_meV_per_atom": 0, "band_gap_eV": 1.54, "magnetic_order": "antiferromagnetic"}, "notes_on_the_results": {"notes": ["With 2% less and more volume (steps of 0.02 in ln V), and the shape and atoms relaxed, in the same magnetic order, the pressure changes by +0.65 and −0.55 GPa, which is a bulk modulus of 30.1 GPa. Each 1% of volume changes a by 0.28%, b by 0.34% and c by 0.26%, and the angles too.", "The r²SCAN+rVV10 gap changes by −12 meV when squeezed and by +12 meV when stretched, so dE/d ln V is 0.60 eV and dE/dP is −19.8 meV per GPa.", "The least direct gap changes by −6 meV when squeezed and by +6 meV when stretched, so its dE/d ln V is 0.30 eV and its dE/dP is −10.1 meV per GPa.", "The integral of the spin density's size, which is 0.13 μB per atom, changes by −0.02% when squeezed and by +0.02% when stretched, so d ln m/d ln V is 0.01.", "A slope of under 1 eV in the volume is within the method's error, so even its sign is unsure."]}, "run_times": {"this_property": ["r²SCAN+rVV10 relaxation in a fixed cell, 9 runs (32 atoms, 96 k-points, spin-polarised): from 30 s (1 step) to 72 s (6 steps) on 16 vCPUs (AMD EPYC), summing to 7.3 min.", "r²SCAN+rVV10 single point with band energies, 3 runs (32 atoms, 96 k-points, bands at 32 k-points, spin-polarised): 27 to 40 s each on 16 vCPUs (AMD EPYC), summing to 1.7 min.", "Together these used 2.4 vCPU-hours."]}}